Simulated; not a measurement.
{"formula": "NaCl", "space_group": "Fm-3m", "property": "the electronic and static permittivities, Born charges and optical vibrations at Γ", "method": {"name": "the dielectric response, starting from the crystal as relaxed in RPBE", "program": "our DFT code", "run_in": "RPBE", "as_run": ["Our DFT code calculated the response to a field and the vibrations at Γ by perturbation theory in RPBE, for the relaxed crystal."], "by_quantity": ["birefringence: RPBE, of the electrons alone, at long wavelengths; in size", "refractive index: RPBE, of the electrons alone, at long wavelengths"], "in_general": "Perturbation theory gives the electronic permittivity and, except in most magnets, the Born charges. Where it can't take the ground state's functional, another stands in. Harmonic vibrations give the ions' part. Against measurements, r²SCAN's electronic permittivity was typically 5% off (HSE06's 2%), at worst 31% high or 66% low, and the top frequency 3%. Across 120 crystals, r²SCAN's static permittivity was typically 4% off below 20, and 21% above. Our DFT code gives the electrons' response and force constants. A repeat uses VASP. Our own scripts take slopes where runs give only forces or Berry phases, impose symmetry and sum rules, find the modes, and apply Gonze and Lee's formulas."}, "notes": ["Our DFT code calculated the response to a field and the vibrations at Γ by perturbation theory in RPBE, for the relaxed crystal."], "structure": {"cell": {"a": 5.841}, "sites": [["Na", "4a", 0, 0, 0], ["Cl", "4b", 0.5, 0.5, 0.5]], "relaxed_in": "RPBE", "starting_structure": "a measured one from the Crystallography Open Database"}, "values": {"electronic_permittivity": 2.36, "static_permittivity": 7.7, "refractive_index": 1.537, "birefringence": 0, "lowest_optical_vibration_at_Γ_in_cm⁻¹": 130, "highest_vibration_at_Γ_without_the_longitudinal_shift_in_cm⁻¹": 130, "highest_vibration_at_Γ_with_the_longitudinal_shift_in_cm⁻¹": 234}, "notes_on_the_results": {"notes": ["Electronic permittivity ε∞, with the ions held: 2.36. Well below the gap and above the vibrations, the mean gives a refractive index of 1.537.", "Born charges in e, as means over directions: Na +1.12, Cl −1.12.", "Static permittivity, with the ions free and the cell held: 7.67. The ions' part comes from the vibration at 130 cm⁻¹, whose kinetic energy is 61% Na and 39% Cl.", "Optical vibrations at Γ, without the longitudinal shift, in cm⁻¹: 130* (×3). Those marked * are infrared-active. With the field that a long polar wave brings, the highest frequency in any direction is 234 cm⁻¹."]}, "run_times": {"this_calculation": ["Our DFT code, RPBE DFPT Γ-point phonons, permittivity and Born charges with their ground state (2 atoms, 6×6×6 k-mesh): 2 s on 4 vCPUs (Intel Xeon)."]}}